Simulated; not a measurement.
{"formula": "Zr2CoGa2", "space_group": "C2/m", "property": "relaxed structure and formation energy", "method": {"name": "r²SCAN", "program": "dft", "known_error": "On magnetic metals in our tests, it missed measured formation enthalpies by 0.08 eV per atom and volumes by 2% on average. Its competing phases and elements may have used any of our builds. Put on one zero, their energies agreed within 0.13 meV per atom in nine of ten, but about one magnetic run in fifty ended in another state."}, "notes": ["A learned potential took the relaxation's first steps, and DFT finished it. No distortion of lower symmetry was looked for, except any that an order of spins or orbitals brings, so the crystal may be unstable against one.", "The hull is built from a list of measured and predicted phases of these elements, in the same method. Most of those were relaxed by a learned potential and then loosely by DFT, which in a few left the potential's cell as it was.", "In our tests the cohesive energies of 22 transition metals missed by 0.4 eV per atom on average, and a compound carries its elements' errors in proportion.", "The states at the Fermi level are averaged over about 0.1 eV.", "A label such as Zr1 counts that element's sites, in the structure's order.", "The formation energy is relative to ω-Zr (lower in r²SCAN than its usual form), ferromagnetic fcc Co (lower in r²SCAN than its usual form) and α-Ga.", "Our list of phases has no other structure of this formula, so none was compared.", "r²SCAN puts the magnetic metals Cr, Fe and Co too low in energy beside many of their compounds, so one that has been made can seem unstable, most of all where that element is among its competing phases. In our tests, the formation energies of CoSb, Co₂P, Zr₂Co, HfCo₂, FeGe, FeSi and Cr₃Si lay about 0.1 to 0.2 eV per atom above measured ones, but those of Pt's alloys with Cr or Fe (CrPt₃, FePt, FePt₃ and Fe₃Pt) lay about as far below."], "caution": "Some of these results are doubtful; see the notes after them.", "structure": {"cell": {"a": 9.976, "b": 3.932, "c": 9.795, "beta": 115.97}, "sites": [["Zr", "4i", 0.0021, 0, 0.1746], ["Zr", "4i", 0.1877, 0, 0.622], ["Co", "4i", 0.2824, 0, 0.1736], ["Ga", "4i", 0.3488, 0, 0.9477], ["Ga", "4i", 0.468, 0, 0.6111]], "relaxed_in": "r²SCAN", "before_relaxation": {"source": "a calculated one from the Alexandria database", "space_group": "C2/m", "cell": {"a": 10.011, "b": 3.948, "c": 9.826, "beta": 115.84}, "sites": [["Zr", "4i", 0.0052, 0, 0.1747], ["Zr", "4i", 0.1872, 0, 0.6247], ["Co", "4i", 0.2833, 0, 0.174], ["Ga", "4i", 0.3482, 0, 0.9497], ["Ga", "4i", 0.4665, 0, 0.6116]]}}, "values": {"formation_energy_eV_per_atom": -0.548, "energy_above_hull_meV_per_atom": 60, "cohesive_energy_eV_per_atom": 4.91, "band_gap_eV": 0.0, "states_at_fermi_level_per_eV_per_atom": 0.6, "unenhanced_sommerfeld_coefficient_mJ_per_K2_per_mol_of_atoms": 1.42, "density_g_per_cm3": 7.32, "volume_Å3_per_atom": 17.27, "magnetic_order": "antiferromagnetic", "kind_of_order_is_decided_in_this_method": true, "net_moment_μB_per_formula_unit": 0.0, "dimensions_of_bonding": 3, "is_polar": false, "nearest_neighbours_Å": {"Co–Ga": 2.37, "Zr–Co": 2.73, "Zr–Ga": 2.79}, "neighbours": {"Zr1": "7 Ga at 2.79 to 3.16 Å, 3 Co (1 at 2.80 and 2 at 2.94 Å) and 4 Zr (1 at 3.30, 1 at 3.40 and 2 at 3.47 Å) [1 more Co at 3.35 Å]", "Zr2": "2 Co at 2.73 Å, 6 Ga at 2.84 to 2.91 Å and 6 Zr at 3.30 to 3.70 Å", "Co": "4 Ga (2 at 2.37, 1 at 2.46 and 1 at 2.57 Å) and 5 Zr (2 at 2.73, 1 at 2.80 and 2 at 2.94 Å)", "Ga1": "3 Co (2 at 2.37 and 1 at 2.57 Å), 1 Ga at 2.73 Å and 6 Zr at 2.86 to 3.16 Å", "Ga2": "1 Co at 2.46 Å, 1 Ga at 2.52 Å and 7 Zr at 2.79 to 2.91 Å"}, "shortest_distances_of_other_pairs_Å": {"Co–Co": 3.73}, "lowest_mixture_of_other_formulas": [{"formula": "ZrGa", "space_group": "I4_1/amd", "share_of_atoms": 0.6, "formation_energy_eV_per_atom": -0.724, "structure_is_from": "the Materials Project"}, {"formula": "Co2ZrGa", "space_group": "Fm-3m", "share_of_atoms": 0.4, "formation_energy_eV_per_atom": -0.434, "structure_is_from": "the Materials Project"}], "energy_above_that_mixture_meV_per_atom": 60}, "notes_on_the_results": {"notes": ["Only some starts reach its moments, and DFT often gives such a metal moments that the real one lacks, so this one's may not be real."]}, "run_times": {"relaxation_and_ground_state": ["The learned potential PET-OMat, first guess at the structure, which DFT may not use (10 atoms): 7 s on 4 vCPUs (AMD EPYC).", "r²SCAN single point, 7 runs (10 atoms): from 14 s (240 k-points, light settings) to 22 s (64 k-points, spin-polarised) on 4 vCPUs (AMD EPYC), summing to 2.0 min.", "r²SCAN single point, 17 runs: from 10 s (10 atoms, 240 k-points, spin-polarised, light settings) to 1.9 min (20 atoms, 400 k-points, spin-polarised) on 16 vCPUs (AMD EPYC), summing to 9.1 min.", "r²SCAN relaxation, 3 runs (6 steps): from 15 s (10 atoms, 240 k-points) to 62 s (20 atoms, 112 k-points, spin-polarised) on 16 vCPUs (AMD EPYC), summing to 94 s.", "r²SCAN single point with band energies (20 atoms, 400 k-points, bands at 364 k-points, spin-polarised): 3.0 min on 16 vCPUs (AMD EPYC).", "Together these used 3.8 vCPU-hours."]}}